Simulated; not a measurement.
{"fragment": "Ti(CH3CH(CH3)O)3(CH3C(CH3)O)", "formula": "TiC12H27O4", "face": "Al₃Ti(110)", "about": "Part of a network of reactions for the thermal atomic layer deposition of Al3Ti on itself. The slab was cut from the crystal at rev-vdW-DF2's lattice (a = 3.833, c = 8.610 Å), and is 8.1 Å thick, with its lowest 57% of atoms held and Al outermost. In rev-vdW-DF2 it had the lowest surface energy of 23 endings of 9 low-index faces that aren't polar, each in its smallest cell, at chemical potentials midway between those of the film's equilibria with its two neighbouring solids. In rev-vdW-DF2's tests of this slab with Cl, CO and an adatom, a finer k-mesh than the energies' moved an energy of adsorption by up to 0.03 eV (1.9%), a wider cell (where the site was the same) by 0.007 eV (0.5%), and more held layers by 0.07 eV (4.5%), where the percentages are of those energies' mean size.", "method": "Plane-wave PAW DFT. rev-vdW-DF2 made the structures and vibrations, from starts that learned potentials proposed, and r²SCAN+rVV10, optB88-vdW and RPBE are single points on those structures. optB88-vdW is close kin to rev-vdW-DF2, so their agreement shows little, and RPBE has no dispersion, so it binds large fragments too weakly. A star marks what is adsorbed. Each fragment is alone in its cell on a clean face, where a film that grows is crowded and rough. Energies are electronic, with no zero-point energy unless they say so. The slab is Al88Ti24, with its lowest 64 atoms held, in a cell of 1.87 nm² by 27.5 Å, with a dipole correction. Its k-mesh is 2×2 shifted for structures and 2×2 shifted for energies, which are extrapolated from a Gaussian smearing of 0.2 eV. Each energy had a search for lower electronic states. rev-vdW-DF2's also tested for a magnet, and the other methods have spin only where it found one. Free molecules and solids were relaxed in rev-vdW-DF2 too, in cells and meshes of their own, and each method has one cutoff for them and the slab. Atoms count as bonded within 1.22 times the sum of their covalent radii plus 0.1 Å, and hollows of different stacking aren't told apart. Wavenumbers are with the slab held still, so by the reduced mass the stretch of a bond to one of its atoms is too low, by up to about half where that atom is much the lighter.", "search": "The learned potential PET-MAD relaxed 112 starts, which were made by docking it at random sites. It then tried 96 changes to the lowest. Another learned potential relaxed 144 more starts. DFT relaxed 4 of the proposed structures.", "known_errors": ["Against 9 binding energies of H, O and small molecules on Ru, Rh and Ir, derived from measurements, the mean absolute error was 0.33 eV (29% of the mean size) in rev-vdW-DF2, 0.49 (43%) in r²SCAN+rVV10, 0.33 (29%) in optB88-vdW and 0.29 (25%) in RPBE. In rev-vdW-DF2, all of them were too strong. RPBE's error is mostly that of NH₃ and two alkanes, which it binds too weakly or not at all. In rev-vdW-DF2, 7 differences between them of over 0.2 eV (0.61 on average) were 25% off, and 100% had the right sign. So rev-vdW-DF2 missed our pass mark (0.2 eV and 25%, with differences under 50% off and 85% right in sign). Trends between faces are barely tested. No measured case had a halogen, a precursor or a large ligand, or was on Mo or a compound.", "In all 26 whole reactions that were checked against tabulated enthalpies (of metal halides, carbonyls and RuO₄), all four methods put the way from the gaseous precursor to the film too far uphill, by a mean 1.6 to 1.9 eV a molecule (47% to 57% of the mean size). Their spread doesn't show this error, and how it's shared among the steps is unknown.", "A random 75 early fragments were searched again, about three times as hard and from another seed. In rev-vdW-DF2 that found a state over 0.1 eV lower (3% of a mean formation energy) in 6 of them, by at most 0.8 eV. The larger ones among them had had about 50 to 65 starts on PET-MAD, where later ones have 112."], "first_starts_that_became_something_else_on_PET-MAD": {"Ti(CH3CH(CH3)O)2(CH3C(CH3)O)* + CH3CH(CH3)O*": 6, "Ti(CH3CH(CH3)O)3* + CH3C(CH3)O*": 2}, "formation_energy_eV": {"reaction": "Ti(solid) + 12 CH4(g) + 4 H2O(g) → Ti(CH3CH(CH3)O)3(CH3C(CH3)O)* + 14.5 H2(g)", "rev-vdW-DF2": 1.72, "r²SCAN+rVV10": 2.37, "optB88-vdW": 1.0, "RPBE": 7.16, "range": "6.16 eV, 201% of their mean size (1.37 eV without RPBE)", "signs": "agree"}, "in_rev-vdW-DF2": {"bonded": "Ti to 4 Al and 1 Ti; O to 1 Al (×4); C to 1 Al", "bonds_to_the_slab_Å": {"Ti1–Ti(s)": [2.77], "Ti1–Al(s)": [2.81, 2.85, 2.93, 2.96], "O12–Al(s)": [1.89], "O23–Al(s)": [1.88], "O34–Al(s)": [1.89], "C39–Al(s)": [2.12], "O44–Al(s)": [1.89]}, "own_bonds_Å": {"C2–C6": 1.52, "C6–C8": 1.52, "Ti1–O12": 2.06, "C6–O12": 1.46, "C13–C17": 1.52, "C17–C19": 1.52, "Ti1–O23": 2.07, "C17–O23": 1.46, "C24–C28": 1.52, "C28–C30": 1.52, "Ti1–O34": 2.05, "C28–O34": 1.46, "C35–C39": 1.52, "C39–C40": 1.51, "Ti1–O44": 2.02, "C39–O44": 1.5}, "bader_charge_e": -2.53, "bader_charges_e": {"Ti1": 1.4, "C2": 0.01, "C6": 0.46, "C8": 0.02, "O12": -1.3, "C13": 0.01, "C17": 0.48, "C19": 0.01, "O23": -1.31, "C24": 0.01, "C28": 0.47, "C30": 0.02, "O34": -1.3, "C35": 0.01, "C39": -0.15, "C40": 0.02, "O44": -1.29}, "work_function_eV": {"clean": 4.31, "with_it": 3.46}, "d_band_centre_of_the_bonded_atoms_when_clean_eV": 1.23, "largest_move_of_a_slab_atom_Å": 0.24, "poses_and_their_eV_above_it_on_the_structures_mesh": [["Ti to 4 Al and 1 Ti; O to 1 Al (×4); C to 1 Al", 0.0], ["Ti to 4 Al and 1 Ti; O to 1 Al (×4); C to 1 Al", 0.06], ["Ti to 4 Al and 1 Ti; O to 1 Al (×4); C to 1 Al", 0.09], ["Ti to 5 Al; O to 1 Al (×4); C to 1 Al", 0.6]], "structure_Å": "Ti1 0.00 0.00 1.47; C2 -0.23 -4.09 3.17; H3 -0.83 -4.59 3.95; H4 0.82 -4.10 3.47; H5 -0.33 -4.68 2.24; C6 -0.73 -2.67 2.98; H7 -1.79 -2.68 2.65; C8 -0.62 -1.86 4.26; H9 -1.02 -0.84 4.12; H10 -1.21 -2.34 5.06; H11 0.43 -1.80 4.60; O12 0.03 -2.01 1.92; C13 3.92 0.73 3.35; H14 4.42 0.47 4.30; H15 3.59 1.78 3.41; H16 4.65 0.65 2.53; C17 2.75 -0.22 3.12; H18 2.03 -0.10 3.96; C19 3.19 -1.67 3.08; H20 2.35 -2.33 2.81; H21 3.58 -1.98 4.06; H22 3.99 -1.83 2.33; O23 2.02 0.15 1.91; C24 0.28 4.16 3.01; H25 0.63 4.67 2.10; H26 -0.81 4.30 3.08; H27 0.75 4.65 3.88; C28 0.64 2.68 3.01; H29 1.73 2.58 2.87; C30 0.22 2.03 4.32; H31 -0.83 2.24 4.54; H32 0.36 0.94 4.29; H33 0.84 2.42 5.14; O34 0.02 2.01 1.88; C35 -4.12 -0.63 2.79; H36 -4.24 -1.57 2.22; H37 -5.14 -0.25 3.00; H38 -3.63 -0.86 3.76; C39 -3.33 0.41 2.01; C40 -3.13 1.66 2.82; H41 -2.65 1.42 3.79; H42 -4.10 2.13 3.03; H43 -2.50 2.40 2.30; O44 -2.00 -0.21 1.71; Ti(s) 0.22 -0.08 -1.29; Al(s) -2.19 -0.90 -0.04; Al(s) 2.59 0.60 0.18; Al(s) 0.40 2.46 0.08; Al(s) 0.03 -2.60 0.12; Al(s) -4.29 0.83 0.16"}, "run_times": ["a search for a fragment's poses with the learned potential PET-MAD (156 atoms): 1,404 s on 16 vCPUs (AMD EPYC).", "relaxations with a learned potential, and not DFT (156 atoms): 23 s on one shared H100.", "rev-vdW-DF2 relaxation of a slab, 5 runs (112 to 156 atoms): 39 to 787 s each on 16 vCPUs (AMD EPYC, Intel Xeon).", "rev-vdW-DF2 single point on a slab, with a search for lower electronic states, 3 runs (112 to 156 atoms): 21 to 567 s each on 16 vCPUs (AMD EPYC).", "r²SCAN+rVV10 single point on a slab, with a search for lower electronic states, 2 runs (112 to 156 atoms): 121 to 122 s each on 16 vCPUs (AMD EPYC).", "optB88-vdW single point on a slab, with a search for lower electronic states, 2 runs (112 to 156 atoms): 41 to 84 s each on 16 vCPUs (AMD EPYC, Intel Xeon).", "RPBE single point on a slab, with a search for lower electronic states, 2 runs (112 to 156 atoms): 27 to 38 s each on 16 vCPUs (AMD EPYC).", "rev-vdW-DF2 force constants of an adsorbate by finite differences in the DFT code, 8 runs (156 atoms): 688 to 2,611 s each on 16 vCPUs (AMD EPYC, Intel Xeon)."]}